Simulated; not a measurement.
{"formula": "MnHC2O3", "space_group": "P2_1/c", "property": "shifts of the vibrations at Γ with pressure", "method": {"name": "harmonic modes at Γ, from force constants by displacements in r²SCAN, in cells with 2% less and more volume, with the shape and atoms relaxed, in the same magnetic order", "program": "The DFT code, with our own scripts for the modes and their slopes", "known_error": "We haven't tested a magnet's slopes against measurement, but in 14 insulators without moments, half of 62 measured slopes, all under 10 cm⁻¹ per GPa, were met within 0.4."}, "notes": ["A Grüneisen parameter is −d ln ν/d ln V, and a slope is that times the frequency over the bulk modulus, both at zero pressure and 0 K.", "Under 50 cm⁻¹ neither a Grüneisen parameter nor a slope counts as a value, since a small error in the forces can change them much.", "In our tests, two codes' Grüneisen parameters differed by up to 0.15 for lines above 170 cm⁻¹, and mostly by up to 0.4 for those from 90 to 150, and none under 90 was compared. For a line near 90 cm⁻¹ that pressure softens fast, they were −5.9 and −4.4.", "Polar modes are taken at their transverse frequencies.", "The magnetic order lowers the symmetry, and so splits some lines. Their means are given.", "The cell's angles change too, so the axes' changes needn't add up to the volume's.", "The remaining notes are on the crystal's structure and ground state.", "r²SCAN can choose the wrong magnetic order, or give one to a crystal that really has none."], "caution": "The crystal's structure or ground state is in some doubt; see the notes after the results.", "values": {"highest_mode_slope_cm-1_per_GPa": -4.9, "highest_mode_gruneisen_parameter": -0.06, "least_gruneisen_parameter_of_modes_from_50_cm-1": -0.5, "modes": [{"frequency_cm-1": 48, "symmetry": "Au", "allowed_in": "infrared", "gruneisen_parameter": null, "slope_cm-1_per_GPa": null, "kinetic_energy_and_motion": "Mn 71%, O 25%"}, {"frequency_cm-1": 67, "symmetry": "Au", "allowed_in": "infrared", "gruneisen_parameter": 0.6, "slope_cm-1_per_GPa": 0.8, "kinetic_energy_and_motion": "Mn 47%, O 35%, C 17%"}, {"frequency_cm-1": 87, "symmetry": "Bu", "allowed_in": "infrared", "gruneisen_parameter": 3.7, "slope_cm-1_per_GPa": 6.8, "kinetic_energy_and_motion": "Mn 34%, O 33%, C 32%"}, {"frequency_cm-1": 97, "symmetry": "Au", "allowed_in": "infrared", "gruneisen_parameter": 2.8, "slope_cm-1_per_GPa": 5.7, "kinetic_energy_and_motion": "C 53%, O 43%; shifts C₄O₄ groups"}, {"frequency_cm-1": 103, "symmetry": "Bg", "allowed_in": "Raman", "gruneisen_parameter": -0.2, "slope_cm-1_per_GPa": -0.4, "kinetic_energy_and_motion": "O 55%, Mn 38%; turns C₄O₄ groups"}, {"frequency_cm-1": 104, "symmetry": "Bu", "allowed_in": "infrared", "gruneisen_parameter": 1.0, "slope_cm-1_per_GPa": 2.2, "kinetic_energy_and_motion": "Mn 64%, O 26%"}, {"frequency_cm-1": 105, "symmetry": "Ag", "allowed_in": "Raman", "gruneisen_parameter": 0.4, "slope_cm-1_per_GPa": 0.9, "kinetic_energy_and_motion": "Mn 68%, O 28%"}, {"frequency_cm-1": 114, "symmetry": "Bg", "allowed_in": "Raman", "gruneisen_parameter": 2.7, "slope_cm-1_per_GPa": 6.5, "kinetic_energy_and_motion": "Mn 59%, O 36%"}, {"frequency_cm-1": 116, "symmetry": "Ag", "allowed_in": "Raman", "gruneisen_parameter": 5.1, "slope_cm-1_per_GPa": 12.7, "kinetic_energy_and_motion": "O 58%, Mn 33%; turns C₄O₄ groups"}, {"frequency_cm-1": 119, "symmetry": "Bg", "allowed_in": "Raman", "gruneisen_parameter": 3.1, "slope_cm-1_per_GPa": 7.9, "kinetic_energy_and_motion": "O 71%, Mn 18%; turns C₄O₄ groups"}, {"frequency_cm-1": 126, "symmetry": "Ag", "allowed_in": "Raman", "gruneisen_parameter": 0.1, "slope_cm-1_per_GPa": 0.4, "kinetic_energy_and_motion": "O 60%, Mn 31%; turns C₄O₄ groups"}, {"frequency_cm-1": 140, "symmetry": "Ag", "allowed_in": "Raman", "gruneisen_parameter": 0.9, "slope_cm-1_per_GPa": 2.6, "kinetic_energy_and_motion": "O 58%, Mn 33%; turns C₄O₄ groups"}, {"frequency_cm-1": 141, "symmetry": "Bg", "allowed_in": "Raman", "gruneisen_parameter": 0.5, "slope_cm-1_per_GPa": 1.3, "kinetic_energy_and_motion": "Mn 56%, O 38%"}, {"frequency_cm-1": 154, "symmetry": "Au", "allowed_in": "infrared", "gruneisen_parameter": 3.0, "slope_cm-1_per_GPa": 9.8, "kinetic_energy_and_motion": "O 60%, Mn 27%"}, {"frequency_cm-1": 156, "symmetry": "Bu", "allowed_in": "infrared", "gruneisen_parameter": 1.9, "slope_cm-1_per_GPa": 6.4, "kinetic_energy_and_motion": "O 52%, Mn 25%, C 23%"}, {"frequency_cm-1": 156, "symmetry": "Ag", "allowed_in": "Raman", "gruneisen_parameter": 0.7, "slope_cm-1_per_GPa": 2.2, "kinetic_energy_and_motion": "O 53%, Mn 37%; turns C₄O₄ groups"}, {"frequency_cm-1": 172, "symmetry": "Bu", "allowed_in": "infrared", "gruneisen_parameter": 0.87, "slope_cm-1_per_GPa": 3.2, "kinetic_energy_and_motion": "O 69%, C 17%"}, {"frequency_cm-1": 173, "symmetry": "Bg", "allowed_in": "Raman", "gruneisen_parameter": 1.51, "slope_cm-1_per_GPa": 5.5, "kinetic_energy_and_motion": "O 70%, Mn 18%; turns C₄O₄ groups"}, {"frequency_cm-1": 182, "symmetry": "Au", "allowed_in": "infrared", "gruneisen_parameter": 0.89, "slope_cm-1_per_GPa": 3.4, "kinetic_energy_and_motion": "O 60%, Mn 21%, C 19%"}, {"frequency_cm-1": 196, "symmetry": "Au", "allowed_in": "infrared", "gruneisen_parameter": 1.13, "slope_cm-1_per_GPa": 4.7, "kinetic_energy_and_motion": "O 52%, C 26%, Mn 21%"}, {"frequency_cm-1": 212, "symmetry": "Bu", "allowed_in": "infrared", "gruneisen_parameter": 1.84, "slope_cm-1_per_GPa": 8.3, "kinetic_energy_and_motion": "O 56%, C 30%; stretches Mn–O"}, {"frequency_cm-1": 232, "symmetry": "Bg", "allowed_in": "Raman", "gruneisen_parameter": 0.49, "slope_cm-1_per_GPa": 2.4, "kinetic_energy_and_motion": "Mn 67%, O 31%"}, {"frequency_cm-1": 242, "symmetry": "Ag", "allowed_in": "Raman", "gruneisen_parameter": 0.59, "slope_cm-1_per_GPa": 3.0, "kinetic_energy_and_motion": "O 57%, Mn 40%"}, {"frequency_cm-1": 262, "symmetry": "Au", "allowed_in": "infrared", "gruneisen_parameter": 0.26, "slope_cm-1_per_GPa": 1.4, "kinetic_energy_and_motion": "O 58%, C 42%; bends C₄O₄ groups"}, {"frequency_cm-1": 263, "symmetry": "Bu", "allowed_in": "infrared", "gruneisen_parameter": 0.21, "slope_cm-1_per_GPa": 1.2, "kinetic_energy_and_motion": "O 59%, C 40%; bends C₄O₄ groups"}, {"frequency_cm-1": 268, "symmetry": "Ag", "allowed_in": "Raman", "gruneisen_parameter": 0.7, "slope_cm-1_per_GPa": 4.0, "kinetic_energy_and_motion": "O 71%, Mn 26%; stretches Mn–O"}, {"frequency_cm-1": 295, "symmetry": "Bg", "allowed_in": "Raman", "gruneisen_parameter": 0.76, "slope_cm-1_per_GPa": 4.7, "kinetic_energy_and_motion": "O 89%; shifts OH groups"}, {"frequency_cm-1": 302, "symmetry": "Au", "allowed_in": "infrared", "gruneisen_parameter": 0.29, "slope_cm-1_per_GPa": 1.9, "kinetic_energy_and_motion": "O 75%, Mn 20%; stretches Mn–O"}, {"frequency_cm-1": 327, "symmetry": "Bu", "allowed_in": "infrared", "gruneisen_parameter": 0.22, "slope_cm-1_per_GPa": 1.5, "kinetic_energy_and_motion": "O 77%, Mn 15%; shifts OH groups"}, {"frequency_cm-1": 331, "symmetry": "Bu", "allowed_in": "infrared", "gruneisen_parameter": 0.47, "slope_cm-1_per_GPa": 3.3, "kinetic_energy_and_motion": "O 75%, Mn 21%; shifts OH groups"}, {"frequency_cm-1": 331, "symmetry": "Au", "allowed_in": "infrared", "gruneisen_parameter": 0.52, "slope_cm-1_per_GPa": 3.6, "kinetic_energy_and_motion": "O 72%, Mn 22%; shifts OH groups"}, {"frequency_cm-1": 334, "symmetry": "Ag", "allowed_in": "Raman", "gruneisen_parameter": 0.71, "slope_cm-1_per_GPa": 5.0, "kinetic_energy_and_motion": "O 91%; stretches Mn–O"}, {"frequency_cm-1": 342, "symmetry": "Bg", "allowed_in": "Raman", "gruneisen_parameter": 0.38, "slope_cm-1_per_GPa": 2.7, "kinetic_energy_and_motion": "O 90%; bends C₄O₄ groups"}, {"frequency_cm-1": 351, "symmetry": "Bu", "allowed_in": "infrared", "gruneisen_parameter": 0.51, "slope_cm-1_per_GPa": 3.8, "kinetic_energy_and_motion": "O 75%; bends C₄O₄ groups"}, {"frequency_cm-1": 362, "symmetry": "Au", "allowed_in": "infrared", "gruneisen_parameter": 0.45, "slope_cm-1_per_GPa": 3.5, "kinetic_energy_and_motion": "O 76%; bends C₄O₄ groups"}, {"frequency_cm-1": 363, "symmetry": "Bg", "allowed_in": "Raman", "gruneisen_parameter": 0.41, "slope_cm-1_per_GPa": 3.1, "kinetic_energy_and_motion": "O 80%, Mn 16%; shifts OH groups"}, {"frequency_cm-1": 364, "symmetry": "Ag", "allowed_in": "Raman", "gruneisen_parameter": 0.42, "slope_cm-1_per_GPa": 3.2, "kinetic_energy_and_motion": "O 81%, Mn 15%; shifts OH groups"}, {"frequency_cm-1": 368, "symmetry": "Bu", "allowed_in": "infrared", "gruneisen_parameter": 0.35, "slope_cm-1_per_GPa": 2.7, "kinetic_energy_and_motion": "O 85%; bends C₄O₄ groups"}, {"frequency_cm-1": 384, "symmetry": "Au", "allowed_in": "infrared", "gruneisen_parameter": 0.43, "slope_cm-1_per_GPa": 3.5, "kinetic_energy_and_motion": "O 85%; shifts OH groups"}, {"frequency_cm-1": 422, "symmetry": "Ag", "allowed_in": "Raman", "gruneisen_parameter": 0.92, "slope_cm-1_per_GPa": 8.2, "kinetic_energy_and_motion": "O 84%; shifts OH groups"}, {"frequency_cm-1": 425, "symmetry": "Bu", "allowed_in": "infrared", "gruneisen_parameter": 0.9, "slope_cm-1_per_GPa": 8.1, "kinetic_energy_and_motion": "O 80%; stretches Mn–O"}, {"frequency_cm-1": 432, "symmetry": "Au", "allowed_in": "infrared", "gruneisen_parameter": 0.87, "slope_cm-1_per_GPa": 8.0, "kinetic_energy_and_motion": "O 83%; stretches Mn–O"}, {"frequency_cm-1": 439, "symmetry": "Bg", "allowed_in": "Raman", "gruneisen_parameter": 0.96, "slope_cm-1_per_GPa": 8.9, "kinetic_energy_and_motion": "O 82%; shifts OH groups"}, {"frequency_cm-1": 635, "symmetry": "Ag", "allowed_in": "Raman", "gruneisen_parameter": -0.07, "slope_cm-1_per_GPa": -0.9, "kinetic_energy_and_motion": "C 86%; bends C₄O₄ groups"}, {"frequency_cm-1": 636, "symmetry": "Bg", "allowed_in": "Raman", "gruneisen_parameter": -0.07, "slope_cm-1_per_GPa": -1.0, "kinetic_energy_and_motion": "C 86%; bends C₄O₄ groups"}, {"frequency_cm-1": 647, "symmetry": "Ag", "allowed_in": "Raman", "gruneisen_parameter": -0.2, "slope_cm-1_per_GPa": -2.8, "kinetic_energy_and_motion": "C 76%, O 24%; bends C₄O₄ groups"}, {"frequency_cm-1": 649, "symmetry": "Bg", "allowed_in": "Raman", "gruneisen_parameter": -0.22, "slope_cm-1_per_GPa": -3.1, "kinetic_energy_and_motion": "C 84%, O 16%; bends C₄O₄ groups"}, {"frequency_cm-1": 655, "symmetry": "Ag", "allowed_in": "Raman", "gruneisen_parameter": 0.03, "slope_cm-1_per_GPa": 0.4, "kinetic_energy_and_motion": "O 65%, C 34%; bends C₄O₄ groups"}, {"frequency_cm-1": 664, "symmetry": "Bg", "allowed_in": "Raman", "gruneisen_parameter": 0.1, "slope_cm-1_per_GPa": 1.4, "kinetic_energy_and_motion": "O 72%, C 27%; bends C₄O₄ groups"}, {"frequency_cm-1": 731, "symmetry": "Bg", "allowed_in": "Raman", "gruneisen_parameter": 0.08, "slope_cm-1_per_GPa": 1.3, "kinetic_energy_and_motion": "O 65%, C 19%, H 16%; stretches C–C symmetrically"}, {"frequency_cm-1": 741, "symmetry": "Ag", "allowed_in": "Raman", "gruneisen_parameter": -0.02, "slope_cm-1_per_GPa": -0.3, "kinetic_energy_and_motion": "O 53%, H 32%; stretches C–C symmetrically"}, {"frequency_cm-1": 750, "symmetry": "Au", "allowed_in": "infrared", "gruneisen_parameter": -0.5, "slope_cm-1_per_GPa": -8.0, "kinetic_energy_and_motion": "H 91%; turns OH groups"}, {"frequency_cm-1": 751, "symmetry": "Bu", "allowed_in": "infrared", "gruneisen_parameter": -0.49, "slope_cm-1_per_GPa": -7.8, "kinetic_energy_and_motion": "H 91%; turns OH groups"}, {"frequency_cm-1": 760, "symmetry": "Ag", "allowed_in": "Raman", "gruneisen_parameter": -0.22, "slope_cm-1_per_GPa": -3.6, "kinetic_energy_and_motion": "H 60%, O 31%; turns OH groups"}, {"frequency_cm-1": 769, "symmetry": "Bg", "allowed_in": "Raman", "gruneisen_parameter": -0.33, "slope_cm-1_per_GPa": -5.4, "kinetic_energy_and_motion": "H 80%, O 16%; turns OH groups"}, {"frequency_cm-1": 794, "symmetry": "Au", "allowed_in": "infrared", "gruneisen_parameter": -0.07, "slope_cm-1_per_GPa": -1.2, "kinetic_energy_and_motion": "C 93%; bends C₄O₄ groups"}, {"frequency_cm-1": 795, "symmetry": "Bu", "allowed_in": "infrared", "gruneisen_parameter": -0.07, "slope_cm-1_per_GPa": -1.2, "kinetic_energy_and_motion": "C 95%; bends C₄O₄ groups"}, {"frequency_cm-1": 819, "symmetry": "Bu", "allowed_in": "infrared", "gruneisen_parameter": 0.28, "slope_cm-1_per_GPa": 4.8, "kinetic_energy_and_motion": "H 94%; turns OH groups"}, {"frequency_cm-1": 820, "symmetry": "Au", "allowed_in": "infrared", "gruneisen_parameter": 0.27, "slope_cm-1_per_GPa": 4.6, "kinetic_energy_and_motion": "H 93%; turns OH groups"}, {"frequency_cm-1": 826, "symmetry": "Ag", "allowed_in": "Raman", "gruneisen_parameter": 0.25, "slope_cm-1_per_GPa": 4.3, "kinetic_energy_and_motion": "H 86%; turns OH groups"}, {"frequency_cm-1": 841, "symmetry": "Bg", "allowed_in": "Raman", "gruneisen_parameter": 0.07, "slope_cm-1_per_GPa": 1.3, "kinetic_energy_and_motion": "C 63%, H 25%; bends C₄O₄ groups"}, {"frequency_cm-1": 849, "symmetry": "Ag", "allowed_in": "Raman", "gruneisen_parameter": 0.07, "slope_cm-1_per_GPa": 1.3, "kinetic_energy_and_motion": "C 77%; bends C₄O₄ groups"}, {"frequency_cm-1": 862, "symmetry": "Bg", "allowed_in": "Raman", "gruneisen_parameter": 0.23, "slope_cm-1_per_GPa": 4.1, "kinetic_energy_and_motion": "H 67%, C 22%; turns OH groups"}, {"frequency_cm-1": 1093, "symmetry": "Bg", "allowed_in": "Raman", "gruneisen_parameter": 0.12, "slope_cm-1_per_GPa": 2.7, "kinetic_energy_and_motion": "C 99%; stretches C–C antisymmetrically"}, {"frequency_cm-1": 1094, "symmetry": "Ag", "allowed_in": "Raman", "gruneisen_parameter": 0.12, "slope_cm-1_per_GPa": 2.7, "kinetic_energy_and_motion": "C 99%; stretches C–C antisymmetrically"}, {"frequency_cm-1": 1096, "symmetry": "Bu", "allowed_in": "infrared", "gruneisen_parameter": 0.1, "slope_cm-1_per_GPa": 2.4, "kinetic_energy_and_motion": "C 69%, O 30%; stretches C–C"}, {"frequency_cm-1": 1097, "symmetry": "Au", "allowed_in": "infrared", "gruneisen_parameter": 0.12, "slope_cm-1_per_GPa": 2.8, "kinetic_energy_and_motion": "C 69%, O 31%; stretches C–C"}, {"frequency_cm-1": 1101, "symmetry": "Au", "allowed_in": "infrared", "gruneisen_parameter": 0.13, "slope_cm-1_per_GPa": 3.0, "kinetic_energy_and_motion": "C 70%, O 29%; stretches C–C"}, {"frequency_cm-1": 1103, "symmetry": "Bu", "allowed_in": "infrared", "gruneisen_parameter": 0.15, "slope_cm-1_per_GPa": 3.5, "kinetic_energy_and_motion": "C 70%, O 30%; stretches C–C"}, {"frequency_cm-1": 1511, "symmetry": "Bu", "allowed_in": "infrared", "gruneisen_parameter": 0.13, "slope_cm-1_per_GPa": 4.3, "kinetic_energy_and_motion": "C 75%, O 25%; stretches C–O"}, {"frequency_cm-1": 1512, "symmetry": "Au", "allowed_in": "infrared", "gruneisen_parameter": 0.19, "slope_cm-1_per_GPa": 6.0, "kinetic_energy_and_motion": "C 75%, O 25%; stretches C–O"}, {"frequency_cm-1": 1576, "symmetry": "Au", "allowed_in": "infrared", "gruneisen_parameter": 0.14, "slope_cm-1_per_GPa": 4.7, "kinetic_energy_and_motion": "C 72%, O 28%; stretches C–O"}, {"frequency_cm-1": 1599, "symmetry": "Bu", "allowed_in": "infrared", "gruneisen_parameter": 0.19, "slope_cm-1_per_GPa": 6.4, "kinetic_energy_and_motion": "C 72%, O 28%; stretches C–O"}, {"frequency_cm-1": 1599, "symmetry": "Ag", "allowed_in": "Raman", "gruneisen_parameter": 0.1, "slope_cm-1_per_GPa": 3.4, "kinetic_energy_and_motion": "C 74%, O 26%; stretches C–O"}, {"frequency_cm-1": 1642, "symmetry": "Bg", "allowed_in": "Raman", "gruneisen_parameter": 0.08, "slope_cm-1_per_GPa": 2.6, "kinetic_energy_and_motion": "C 73%, O 27%; stretches C–O"}, {"frequency_cm-1": 1807, "symmetry": "Bg", "allowed_in": "Raman", "gruneisen_parameter": 0.1, "slope_cm-1_per_GPa": 3.7, "kinetic_energy_and_motion": "C 78%, O 22%; stretches C–O"}, {"frequency_cm-1": 1809, "symmetry": "Ag", "allowed_in": "Raman", "gruneisen_parameter": 0.1, "slope_cm-1_per_GPa": 3.7, "kinetic_energy_and_motion": "C 78%, O 22%; stretches C–O"}, {"frequency_cm-1": 3604, "symmetry": "Bu", "allowed_in": "infrared", "gruneisen_parameter": -0.08, "slope_cm-1_per_GPa": -5.8, "kinetic_energy_and_motion": "H 94%; stretches O–H"}, {"frequency_cm-1": 3608, "symmetry": "Au", "allowed_in": "infrared", "gruneisen_parameter": -0.07, "slope_cm-1_per_GPa": -5.7, "kinetic_energy_and_motion": "H 94%; stretches O–H"}, {"frequency_cm-1": 3611, "symmetry": "Ag", "allowed_in": "Raman", "gruneisen_parameter": -0.07, "slope_cm-1_per_GPa": -5.3, "kinetic_energy_and_motion": "H 94%; stretches O–H"}, {"frequency_cm-1": 3623, "symmetry": "Bg", "allowed_in": "Raman", "gruneisen_parameter": -0.06, "slope_cm-1_per_GPa": -4.9, "kinetic_energy_and_motion": "H 94%; stretches O–H"}], "bulk_modulus_GPa": 47, "percent_change_of_axes_for_1_percent_of_volume": {"a": 0.45, "b": 0.14, "c": 0.63}}, "structure": {"cell": {"a": 3.365, "b": 10.214, "c": 8.686, "beta": 102.14}, "sites": [["Mn", "4e", 0.2025, 0.1159, 0.4202], ["H", "4e", 0.1407, 0.6422, 0.8314], ["C", "4e", 0.3517, 0.082, 0.9451], ["C", "4e", 0.4439, 0.5491, 0.3935], ["O", "4e", 0.1691, 0.1794, 0.8774], ["O", "4e", 0.2198, 0.5971, 0.9316], ["O", "4e", 0.3791, 0.6092, 0.2641]], "relaxed_in": "r²SCAN", "starting_structure": "a measured one from the Crystallography Open Database"}, "ground_state": {"method": "r²SCAN", "program": "dft", "energy_above_hull_meV_per_atom": 245, "magnetic_order": "antiferromagnetic"}, "notes_on_the_results": {"notes": ["A separate calculation of its harmonic spectrum, by frozen waves, found no imaginary mode at its own wavevectors.", "The remaining notes are on the crystal's structure and ground state.", "Without a U, the gap in r²SCAN of a compound with moments on an open d shell can be several times too narrow."]}, "run_times": {"this_property": ["r²SCAN relaxation in a fixed cell, 11 runs (56 atoms, 90 k-points, spin-polarised): from 82 s (4 steps) to 2.0 min (6 steps) on 16 vCPUs (AMD EPYC), summing to 19 min.", "r²SCAN finite-difference Γ-point phonons with their ground state, 3 runs (56 atoms, 60 k-points, spin-polarised): 42 min to 3.1 h each on 16 vCPUs, summing to 5.0 h.", "Together these used 85 vCPU-hours."]}}